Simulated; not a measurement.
{"formula": "Ru2Ge3", "space_group": "P-4c2", "property": "Raman spectrum", "method": {"name": "harmonic modes at Γ, from force constants, Born charges and Raman tensors by perturbation theory in r²SCAN, with Placzek's formula for a powder's areas at 532 nm and 300 K, off resonance", "program": "The DFT code, with our own scripts for the modes, their symmetries and their areas", "known_error": "In our tests on 40 insulators, half of 110 measured Raman lines were met within 1.4%, and nine in ten within 7%."}, "notes": ["Strongest means of largest area. Widths aren't calculated, and a narrow line may stand taller.", "A mode whose frequency is imaginary or zero has no Raman strength.", "Only a few kinds of bond are examined in naming a mode's motion, so it may also stretch others.", "A negative frequency is an imaginary one.", "Stability away from Γ wasn't calculated.", "The remaining notes are on the crystal's structure and ground state.", "A real form can lie above another if it is made at high pressure or temperature. DFT can also misrank two forms, as r²SCAN puts rutile above anatase, and hcp Co above bcc.", "In an intermetallic compound, boride, carbide or silicide of a transition metal, the gap in r²SCAN can be too wide as well as too narrow."], "caution": "Some of these results are doubtful; see the notes after them.", "values": {"lines_allowed_by_symmetry": 34, "strongest_line_cm-1": null, "strongest_line_percent_of_area": null, "strongest_line_efficiency_1e-9_per_cm_per_sr": null, "total_efficiency_1e-9_per_cm_per_sr": null, "lines": [{"frequency_cm-1": -17, "symmetry": "B2", "area_percent_of_strongest": null, "kinetic_energy_and_motion": "Ge 78%, Ru 22%"}, {"frequency_cm-1": 52, "symmetry": "E", "area_percent_of_strongest": null, "kinetic_energy_and_motion": "Ge 96%"}, {"frequency_cm-1": 76, "symmetry": "E", "area_percent_of_strongest": null, "kinetic_energy_and_motion": "Ge 84%, Ru 16%"}, {"frequency_cm-1": 89, "symmetry": "B1", "area_percent_of_strongest": null, "kinetic_energy_and_motion": "Ge 90%"}, {"frequency_cm-1": 118, "symmetry": "E", "area_percent_of_strongest": null, "kinetic_energy_and_motion": "Ge 72%, Ru 28%"}, {"frequency_cm-1": 127, "symmetry": "E", "area_percent_of_strongest": null, "kinetic_energy_and_motion": "Ge 62%, Ru 38%"}, {"frequency_cm-1": 128, "symmetry": "A1", "area_percent_of_strongest": null, "kinetic_energy_and_motion": "Ge 98%"}, {"frequency_cm-1": 137, "symmetry": "E", "area_percent_of_strongest": null, "kinetic_energy_and_motion": "Ru 58%, Ge 42%"}, {"frequency_cm-1": 149, "symmetry": "B2", "area_percent_of_strongest": null, "kinetic_energy_and_motion": "Ge 59%, Ru 41%"}, {"frequency_cm-1": 151, "symmetry": "A1", "area_percent_of_strongest": null, "kinetic_energy_and_motion": "Ge 55%, Ru 45%"}, {"frequency_cm-1": 153, "symmetry": "E", "area_percent_of_strongest": null, "kinetic_energy_and_motion": "Ge 68%, Ru 32%"}, {"frequency_cm-1": 166, "symmetry": "B1", "area_percent_of_strongest": null, "kinetic_energy_and_motion": "Ru 57%, Ge 43%; stretches Ru–Ge"}, {"frequency_cm-1": 169, "symmetry": "E", "area_percent_of_strongest": null, "kinetic_energy_and_motion": "Ru 77%, Ge 23%; stretches Ru–Ge"}, {"frequency_cm-1": 171, "symmetry": "B2", "area_percent_of_strongest": null, "kinetic_energy_and_motion": "Ge 51%, Ru 49%; stretches Ru–Ge"}, {"frequency_cm-1": 178, "symmetry": "B1", "area_percent_of_strongest": null, "kinetic_energy_and_motion": "Ru 64%, Ge 36%"}, {"frequency_cm-1": 179, "symmetry": "E", "area_percent_of_strongest": null, "kinetic_energy_and_motion": "Ge 56%, Ru 44%"}, {"frequency_cm-1": 181, "symmetry": "B2", "area_percent_of_strongest": null, "kinetic_energy_and_motion": "Ru 54%, Ge 46%"}, {"frequency_cm-1": 182, "symmetry": "E", "area_percent_of_strongest": null, "kinetic_energy_and_motion": "Ge 70%, Ru 30%"}, {"frequency_cm-1": 188, "symmetry": "A1", "area_percent_of_strongest": null, "kinetic_energy_and_motion": "Ge 57%, Ru 43%"}, {"frequency_cm-1": 199, "symmetry": "B1", "area_percent_of_strongest": null, "kinetic_energy_and_motion": "Ge 59%, Ru 41%"}, {"frequency_cm-1": 210, "symmetry": "E", "area_percent_of_strongest": null, "kinetic_energy_and_motion": "Ru 59%, Ge 41%"}, {"frequency_cm-1": 220, "symmetry": "B1", "area_percent_of_strongest": null, "kinetic_energy_and_motion": "Ge 90%; stretches Ru–Ge"}, {"frequency_cm-1": 226, "symmetry": "A1", "area_percent_of_strongest": null, "kinetic_energy_and_motion": "Ge 96%"}, {"frequency_cm-1": 236, "symmetry": "B2", "area_percent_of_strongest": null, "kinetic_energy_and_motion": "Ge 57%, Ru 43%; stretches Ru–Ge"}, {"frequency_cm-1": 237, "symmetry": "E", "area_percent_of_strongest": null, "kinetic_energy_and_motion": "Ru 70%, Ge 30%; stretches Ru–Ge"}, {"frequency_cm-1": 245, "symmetry": "E", "area_percent_of_strongest": null, "kinetic_energy_and_motion": "Ru 79%, Ge 21%; stretches Ru–Ge"}, {"frequency_cm-1": 256, "symmetry": "E", "area_percent_of_strongest": null, "kinetic_energy_and_motion": "Ru 94%"}, {"frequency_cm-1": 279, "symmetry": "E", "area_percent_of_strongest": null, "kinetic_energy_and_motion": "Ge 70%, Ru 30%; stretches Ru–Ge"}, {"frequency_cm-1": 285, "symmetry": "B2", "area_percent_of_strongest": null, "kinetic_energy_and_motion": "Ge 84%, Ru 16%; stretches Ru–Ge"}, {"frequency_cm-1": 303, "symmetry": "A1", "area_percent_of_strongest": null, "kinetic_energy_and_motion": "Ge 94%; stretches Ru–Ge"}, {"frequency_cm-1": 310, "symmetry": "B2", "area_percent_of_strongest": null, "kinetic_energy_and_motion": "Ge 74%, Ru 26%; stretches Ru–Ge"}, {"frequency_cm-1": 313, "symmetry": "E", "area_percent_of_strongest": null, "kinetic_energy_and_motion": "Ge 55%, Ru 45%; stretches Ru–Ge"}, {"frequency_cm-1": 322, "symmetry": "E", "area_percent_of_strongest": null, "kinetic_energy_and_motion": "Ru 50%, Ge 50%; stretches Ru–Ge"}, {"frequency_cm-1": 323, "symmetry": "B1", "area_percent_of_strongest": null, "kinetic_energy_and_motion": "Ge 82%, Ru 18%; stretches Ru–Ge"}], "optical_modes_by_where_symmetry_allows_them": {"Raman": "5A1 + 6B1", "Raman and infrared": "7B2 + 16E", "neither Raman nor infrared": "7A2"}, "mean_electronic_permittivity": 23.1}, "structure": {"cell": {"a": 5.736, "c": 9.278}, "sites": [["Ru", "2a", 0, 0, 0.25], ["Ru", "2d", 0.5, 0.5, 0], ["Ru", "4i", 0, 0.5, 0.1233], ["Ge", "4e", 0.3265, 0.3265, 0.25], ["Ge", "8j", 0.1517, 0.2823, 0.9143]], "relaxed_in": "r²SCAN", "starting_structure": "a calculated one from the Materials Project"}, "ground_state": {"method": "r²SCAN", "program": "dft", "energy_above_hull_meV_per_atom": 6, "magnetic_order": "none"}, "notes_on_the_results": {"notes": ["In r²SCAN the least direct gap is only 0.46 eV, under our limit of 0.7 eV, below which a response of third order depends strongly on the gap, and may not be converged. So the lines' areas are unsettled, and nothing that rests on them counts as a value.", "By the unsettled areas, the line of largest area above 50 cm⁻¹, at 52 cm⁻¹ and of symmetry E, has an efficiency of 13426 × 10⁻⁹ per cm and steradian, and 37% of the area of all the transverse lines above 50 cm⁻¹. Together, they have 36318 × 10⁻⁹ per cm and steradian.", "For the three strongest lines by the unsettled areas, the sites with at least 15% of the kinetic energy are: Ge2 (84%) in the E line at 52 cm⁻¹; Ru3 (45%), Ge2 (33%) and Ge1 (22%) in the A1 line at 151 cm⁻¹; Ge2 (56%) and Ge1 (40%) in the A1 line at 226 cm⁻¹. An element's sites are numbered in the structure's order.", "With a least direct gap of only 0.46 eV in r²SCAN, the Raman strengths are rough, and in our test a gap of 1.2 eV gave ZnO the wrong strongest line. They grow fast as a gap narrows, so any error in the gap shows in them, and a laser of 2.33 eV that is near the real gap, or above it, gives other strengths, by resonance.", "The lowest frequency is too near zero to tell whether the crystal would distort, since for such a vibration a real one under 20 cm⁻¹ can't be told from an imaginary one.", "Polar modes are given at their transverse frequencies, with only the Raman area that is scattered within about 15 cm⁻¹ of those. Their longitudinal and oblique waves scatter at other frequencies, up to 351 cm⁻¹, and are left out of the lines, the total and the shares.", "The remaining notes are on the crystal's structure and ground state.", "The crystal lies 6 meV per atom above another structure of this formula, one from the Materials Project in space group Pbcn."]}, "run_times": {"this_property": ["r²SCAN DFPT Γ-point phonons, permittivity and Born charges with their ground state (20 atoms, 128 k-points, further k-points of its own for the field's response): 5.1 min on 16 vCPUs (AMD EPYC).", "r²SCAN DFPT Γ-point phonons with their ground state (20 atoms, 512 k-points): 8.9 min on 16 vCPUs (AMD EPYC).", "r²SCAN DFPT Raman tensors and χ⁽²⁾ with their ground state (20 atoms, 48 k-points, 245-point k-mesh for the density and further k-points of its own for the field's response): 16 min on 16 vCPUs (AMD EPYC).", "Together these used 8.0 vCPU-hours."]}}